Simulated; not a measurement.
{"formula": "LaMgIn2Al", "space_group": "I-4m2", "property": "optical response and colour of a metal", "method": {"name": "r²SCAN", "program": "dft", "known_error": "In our tests on 21 metals, its reflectance near 633 nm missed the measured one by 4 percentage points in the median, but by 19 to 28 in copper, TiN and AuAl₂, and in an earlier test by 38 in VN."}, "notes": ["The spectrum is that of independent particles, without local fields or spin–orbit coupling. The free electrons' damping isn't calculated, but taken as 0.1 eV. The transitions between bands are smeared by 0.1 eV, and their lifetimes, which would smooth peaks and dips, are left out.", "A reflectance is a flat surface's at normal incidence, and the colour is that of its mirror reflection in daylight. They and ε are means over polarisations. The film is free-standing and has that mean ε, and the sunlight is AM1.5G. The sphere is far smaller than the wavelength, and a value for a range is a mean over photon energy.", "r²SCAN misplaces the f levels of La, so the transitions from or to them are unreliable.", "The lowest plasmon is taken as the first energy at which ε₁ rises through zero with an ε₂ under 2, or under 5 if that zero is sharp. The strongest peak of energy loss can lie far higher. Over 8 eV ε₁ often grazes zero, so the plasmon can be many eV wide, and another zero could have counted. Its energy hasn't been tested against measurement."], "structure": {"cell": {"a": 4.561, "c": 12.113}, "sites": [["La", "2a", 0, 0, 0], ["Mg", "2c", 0, 0.5, 0.25], ["In", "4e", 0, 0, 0.3858], ["Al", "2d", 0, 0.5, 0.75]], "relaxed_in": "r²SCAN", "starting_structure": "a calculated one from the Alexandria database"}, "values": {"unscreened_plasma_energy_of_free_electrons_eV": 3.46, "least_unscreened_plasma_energy_over_polarisations_eV": 3.25, "polarisation_of_plasmon_and_onset": "along c", "lowest_plasmon_eV": 11.9, "interband_onset_eV": null, "reflectance_percent": {"450 nm": 58, "550 nm": 58, "633 nm": 58, "650 nm": 57}, "permittivity_at_633_nm": {"ε1": 1.6, "ε2": 27}, "interband_ε2": {"0.5 eV": 57, "0.75 eV": 33, "1 eV": 37, "1.25 eV": 28, "1.5 eV": 22, "2 eV": 27, "3 eV": 17, "5 eV": 5.4}, "colour_CIELAB": {"L*": 81, "a*": 1, "b*": 0, "C*": 1}, "sunlight_absorbed_by_an_opaque_piece_percent": 41, "daylight_through_a_10_nm_film_percent": 18, "width_of_hyperbolic_range_eV": 0.0, "absorption_of_a_small_sphere_in_water_um2_per_um3": {"400 to 700 nm": 13, "700 to 1350 nm": 5.1}, "mean_interband_ε2_from_800_to_2500_nm": 33}, "ground_state": {"method": "r²SCAN", "program": "dft", "energy_above_hull_meV_per_atom": 47, "magnetic_order": "none"}, "notes_on_the_results": {"notes": ["The free electrons' plasma energy is 3.46 eV (3.3 across c and 3.8 along c). The plasmon is given for light polarised along c, where the crystal conducts best. That polarisation's ε₁ first rises through zero at 0.89 eV, but with an ε₂ of 30 that is too damped to count as a plasmon. The lowest zero that is sharp, or has little loss, is the plasmon at 11.90 eV.", "Up to 8 eV, the mean ε₂ of the transitions between bands has a local peak of 27 at 1.9 eV. For light polarised along c, the ε₂ of the transitions between bands is already over 1 at 0.3 eV, the lowest energy that is looked at, so no onset is given. A clear window, in which it stays under 1 just above the plasmon, is looked for only where the plasmon lies under 5 eV.", "At 633 nm, by axis, ε is 3.6 + 28i across c and −2.5 + 27i along c. Depending on the polarisation, it reflects 57% across c and 60% along c, a contrast of 3 points.", "The absorption of a small sphere of it in water has no strong, clear peak between 0.5 and 5 eV, but rises to 71 μm² per μm³ by 5 eV. The sphere's plasmon needs ε₁ near −3.5 and a small ε₂.", "From 1.77 eV to 2.06 eV, ε₁ is negative for one polarisation and positive for another, and that is the widest of several such stretches. But to count as hyperbolic it has to be larger in size than ε₂ in both, and no such range is 0.05 eV wide. Within that stretch it comes nearest at 1.98 eV, where ε is 2.9 + 28i across c and −2.6 + 26i along c."]}, "run_times": {"this_property": ["r²SCAN single point with independent-particle optics (5 atoms, 512 k-points, 74 bands, k·p interpolation between the k-points): 81 s on 4 vCPUs (Intel Xeon)."]}}